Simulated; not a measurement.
{"formula": "AgAlSe2", "space_group": "I-42d", "property": "the band gap as a Kohn–Sham gap plus an explicit derivative discontinuity", "method": {"name": "the GLLB-SC potential, starting from the crystal as relaxed in r²SCAN", "program": "GPAW 26.7.0", "run_in": "GLLB-SC", "in_general": "Kuisma and colleagues' potential (2010) models exact exchange, and jumps when an electron is added. It runs self-consistently on the ground state's structure, in any antiferromagnetic order, without spin–orbit coupling. Against measured gaps (Tran and Blaha's list, 2017), at measured cells, ours err by 0.35 eV without bias for 29 common s–p semiconductors. They average 0.8 eV too high for 19 wide-gap insulators, and 0.9 too low for four copper(I) compounds. GPAW gives the levels and the discontinuity, and our own scripts find the band edges. Any check in JDFTx uses pseudopotentials from an atomic solver of our own, since it can't read GPAW's files."}, "structure": {"cell": {"a": 6, "c": 10.939}, "sites": [["Ag", "4a", 0, 0, 0], ["Al", "4b", 0, 0, 0.5], ["Se", "8d", 0.2876, 0.25, 0.125]], "relaxed_in": "r²SCAN", "starting_structure": "a measured one from the Crystallography Open Database"}, "values": {"band_gap_in_GLLB-SC_in_eV": 2.57, "excess_of_the_least_direct_gap_over_the_band_gap_in_GLLB-SC_in_eV": 0}, "notes_on_the_results": {"notes": ["Band gap in GLLB-SC, by GPAW, on the structure that r²SCAN gave: 2.57 eV, direct, at Γ.", "The Kohn–Sham levels lie 1.78 eV apart, and the derivative discontinuity raises the empty ones by 0.79 eV.", "Band gap in r²SCAN itself, by our DFT code in the ground state: 1.79 eV, direct, at Γ."]}, "run_times": {"this_calculation": ["GPAW, GLLB-SC ground state and band-edge search (8 atoms, 75 k-points): 70 s on 16 vCPUs (AMD EPYC)."]}}